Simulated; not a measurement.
{"formula": "Y6AlTe3Se2", "space_group": "C2/m", "property": "plasma frequency and Fermi velocity", "method": {"name": "r²SCAN+rVV10", "program": "The DFT code and BoltzTraP2 26.3.1", "known_error": "In our tests on 28 metals, its plasma frequencies missed the measured ones by 13% in the median and were mostly too high, most of all in the magnets Fe and FeSn, at 1.7 and 2.6 times the measured."}, "notes": ["The sums over the Fermi surface are at 300 K, without spin–orbit coupling. The plasma frequency is Drude's, unscreened. All electrons are taken to have one mean free path λ, which isn't calculated. Correlations that make electrons heavier are left out."], "caution": "Some of these results are doubtful; see the notes after them.", "structure": {"cell": {"a": 18.633, "b": 4.177, "c": 8.602, "beta": 104.76}, "sites": [["Y", "4i", 0.1588, 0, 0.0946], ["Y", "4i", 0.1722, 0, 0.5667], ["Y", "4i", 0.496, 0, 0.7637], ["Al", "2a", 0, 0, 0], ["Te", "2c", 0, 0, 0.5], ["Te", "4i", 0.3307, 0, 0.1699], ["Se", "4i", 0.3318, 0, 0.6651]], "relaxed_in": "r²SCAN+rVV10", "starting_structure": "a calculated one from the Alexandria database"}, "values": {"plasma_frequency_eV": 3.19, "rms_fermi_velocity_1e5_m_per_s": 4.76, "resistivity_times_mean_free_path_1e-16_ohm_m2": 24.8, "lowest_plasma_frequency_eV": 2.27, "highest_plasma_frequency_eV": 3.63, "resistivity_times_mean_free_path_along_best_axis_1e-16_ohm_m2": 19.3, "resistivity_times_mean_free_path_along_worst_axis_1e-16_ohm_m2": 45.4}, "ground_state": {"method": "r²SCAN+rVV10", "program": "dft", "energy_above_hull_meV_per_atom": 49, "magnetic_order": "none"}, "notes_on_the_results": {"notes": ["The plasma frequency is 3.63 eV along b, 3.50 at 11° from [101] and 2.27 at 24° from c, with a root mean square of 3.19. On their own k-mesh, these sums have 0.47 states per eV and atom at the Fermi level.", "The resistivity times λ is 19.3 × 10⁻¹⁶ Ω m² along b, 21.4 at 13° from [101] and 45.4 at 25° from c, with a harmonic mean of 24.8.", "A check of the slopes at some points suggests that the interpolation makes the plasma frequency about 4% too low."]}, "run_times": {"this_property": ["r²SCAN+rVV10 single point with band energies, 17 runs (12 atoms, 160 k-points): from 15 s (bands at 80 k-points) to 2.6 min (bands at 1,411 k-points) on 16 vCPUs, summing to 15 min.", "BoltzTraP2, band interpolation and Boltzmann transport, 4 runs (12 atoms, 6 bands): from 4 s (481 irreducible k-points) to 11 s (1,411 irreducible k-points) on 4 vCPUs (Intel Xeon), summing to 26 s.", "BoltzTraP2, band interpolation and Boltzmann transport, 2 runs (12 atoms, 6 bands): 35 s (3,818 irreducible k-points) and 6.2 min (11,441 irreducible k-points) on 32 vCPUs (Intel Xeon).", "Together these used 7.7 vCPU-hours."]}}